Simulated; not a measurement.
{"formula": "Bi(HSeO3)(SeO3)", "space_group": "Cc", "property": "point defect", "of": {"defect": "O vacancy", "site": ["O", "4a", 0.2215, 0.3257, 0.6235]}, "method": {"name": "r²SCAN+rVV10 supercell at one k-point, searched from several starting structures in PBEsol, corrected for its size, and set against HSE06's band edges", "program": "VASP 6.6.1, with our DFT code for the band edges and the permittivity, and pydefect 0.10.1 for the correction", "known_error": "Seven anion vacancies' levels were 0.6 eV from measured ones on average; formation energies were 0.5 eV off for Schottky and Frenkel pairs, nearly all in halides, and a like calculation of neutral oxygen vacancies was 0.8 eV off."}, "notes": ["The remaining notes are on the crystal's structure and ground state.", "Without spin–orbit coupling, a wide gap in r²SCAN+rVV10 of an oxide of Bi is typically within about 10% of the measured edge of absorption.", "With spin–orbit coupling a gap in r²SCAN+rVV10 is usually too narrow, so it needn't be nearer the real one than the gap without."], "caution": "Some of these results are doubtful; see the notes after them.", "structure": {"cell": {"a": 5.483, "b": 7.547, "c": 13.939, "beta": 89.24}, "sites": [["Bi", "4a", 0, 0.1936, 0], ["H", "4a", -0.0843, 0.1082, 0.7994], ["Se", "4a", 0.456, 0.0667, 0.1404], ["Se", "4a", 0.478, 0.3081, 0.822], ["O", "4a", 0.2599, 0.2468, 0.3576], ["O", "4a", 0.2215, 0.3257, 0.6235], ["O", "4a", 0.3267, 0.3543, 0.9256], ["O", "4a", 0.2435, 0.2313, 0.1299], ["O", "4a", 0.4093, -0.0261, 0.0276], ["O", "4a", 0.5592, 0.5278, 0.789]], "relaxed_in": "r²SCAN+rVV10", "starting_structure": "a calculated one from the Materials Project"}, "values": {"host_band_gap_eV": 4.88, "stable_charges": [2, 1, 0], "further_charges_may_be_stable": true, "transition_levels": [{"charges": "+2/+1", "above_valence_band_eV": 1.48, "below_conduction_band_eV": 3.4}, {"charges": "+1/0", "above_valence_band_eV": 2.0, "below_conduction_band_eV": 2.88}], "formation_energy_with_fermi_level_at_valence_band_top_eV": {"+2": -2.12, "+1": -0.65, "0": 1.35}, "formation_energy_with_fermi_level_in_mid_gap_eV": 1.35, "growth_for_these_energies": {"favours_the_defect": "most", "chemical_potentials_from_elements_at_0_K_eV": {"O": -1.15}, "in_equilibrium_with": ["the phases into which the crystal would decompose, in its place", "elemental Se", "solid Bi₂(SeO₃)₃ from the Materials Project", "solid Bi(HSeO₃)(SeO₃)·2H₂O (structure by analogy)"]}, "opposite_growth": {"chemical_potentials_from_elements_at_0_K_eV": {"O": -1.1}, "in_equilibrium_with": ["the phases into which the crystal would decompose, in its place", "O₂ gas at 1000 K and 1 bar"], "adds_to_formation_energy_eV": 0.05}, "unpaired_electrons": {"+2": 0, "+1": 1, "0": 0}, "capture_of_a_carrier": {"charge_before": 1, "captures": "electron", "zero_phonon_line_eV": 2.88, "relaxation_energy_eV": 1.09, "mean_phonon_energy_meV": 58, "huang_rhys_factor": null, "classical_barrier_to_nonradiative_capture_eV": 0.74, "emission_peak_if_radiative_eV": 1.79, "emission_width_at_300_K_eV": 0.66}}, "ground_state": {"method": "r²SCAN+rVV10", "program": "our DFT code", "energy_above_hull_meV_per_atom": 27, "magnetic_order": "none"}, "notes_on_the_results": {"notes": ["Charges from +2 to −4 were calculated, in a supercell of 120 atoms whose images lie 11.0 Å apart. There, at one k-point, VASP relaxed 17 defect structures with PBEsol, and then, with r²SCAN+rVV10, the best at each charge that the defect held. A relaxation stops, often at its first step in the second functional, once it is predicted to gain under 4 meV more in the first or 8 meV in the second, and that gain is counted. One that runs out of steps may have up to 50 meV left. The size correction (after Kumagai and Oba) uses a static permittivity of 8.6 to 18.9 by axis. Of two sites it is on the one that is lowest at a charge of +2, by 0.24 eV in PBEsol. Its other charges were started only there, and on another site its levels may differ. Of the six sites that O has, only three were calculated.", "Aligned by the mean electrostatic potential, HSE06's valence-band top lies 0.50 eV below r²SCAN+rVV10's, and its conduction-band bottom 0.38 eV above r²SCAN+rVV10's, whose gap is 4.00 eV with the supercell's settings. These values leave out spin–orbit coupling, which narrows the ground state's gap by 0.75 eV. Unless it is said below, a deep level stays put while those edges move, so its depth changes by that edge's shift.", "At a charge of +2, its nearest Se (at first 1.68 Å away) moves about 0.7 Å outwards. At a charge of +1, with one unpaired electron and 94% of the atoms' spin on one Se and two O, its nearest Se (at first 1.68 Å away) moves about 0.15 Å inwards. At a charge of 0, its nearest Se (at first 1.68 Å away) moves about 0.4 Å inwards. At a charge of −2, one Se atom nearby moves 1.0 Å towards the site, and then has 1 O at 1.84 Å, while one other Se atom moves 0.5 Å towards the site. At a charge of −4, one Se atom nearby moves 1.4 Å, into the empty site, and then has 1 Bi at 2.55 Å, 2 H at 2.92 to 3.02 Å, 1 Se at 2.94 Å and 1 O at 3.09 Å.", "These energies put the crystal 27 meV per atom above its competing phases, which is within the functional's error, so the chemical potentials are those at which those phases coexist.", "At a charge of +1 the defect can capture an electron from the conduction-band bottom, which frees 2.88 eV. The atoms then move, by 6.4 amu^½ Å in mass-weighted distance, and give 1.09 eV to phonons, so the emission peaks at 1.79 eV. Of that relaxation, 0.29 eV is the correction for the cell's size, mostly for the ions' polarisation beyond it. The motion and its forces are only those within the cell. By the forces that set off that motion, the phonons' mean energy is 58 meV, and so the Huang–Rhys factor is 19. That makes the band 0.59 eV wide at half its height in the cold, and 0.66 eV at 300 K. The two states' parabolas cross 0.74 eV up, which is the classical barrier to capture without light. Any error in HSE06's gap passes into these energies. Stiff modes rule the phonons' mean energy, and far softer ones the atoms' motion, so that Huang–Rhys factor can't be trusted. The electron is taken from its band's edge, though by this method it first traps itself in this crystal, by 1.64 eV, which would lower the zero-phonon line by as much. In our tests in GaN, this method's emission peaks were 0.15 to 0.9 eV too low.", "It didn't settle on every site, so a lower one may have been missed.", "At a charge of −2, but for the move of the conduction-band bottom to HSE06's, electrons are bound hardly more deeply than in the perfect crystal, if at all, and may lie on the host. So that charge isn't counted. At a charge of −4, but for the move of the conduction-band bottom to HSE06's, electrons are bound hardly more deeply than in the perfect crystal, if at all, and may lie on the host. So that charge isn't counted. Whether a charge more negative than 0 is stable isn't known, since that turns on an energy that this method can't give.", "These numbers aren't settled, and are only for information. With the Fermi level at the valence-band top, the formation energy came out at 5.00 eV at a charge of −1, 7.37 eV at −2, 10.98 eV at −3 and 14.01 eV at −4. Counted from the valence-band top, the runs put the level (0/−2) at 3.01 eV and the level (−2/−4) at 3.32 eV.", "H₂ and O₂ are taken as no richer than at 1000 K and 1 bar, and all else is at 0 K. With the Fermi level less than 1.06 eV above the valence-band top its energy is below zero, so it would form until it had pushed the Fermi level back.", "At a charge of −4 it has in effect become Se on O's site beside a vacancy of Se. No barrier to that change was calculated, so a plain vacancy may persist, with other levels. Only the nearest neighbours are listed, so longer bonds may be left out. In such a compound of Bi, HSE06's gap may be too wide as well as too narrow, and the levels' depths err with it. The edges' error also passes into the formation energies of charged states, and of those with a shallow or localised carrier.", "The remaining notes are on the crystal's structure and ground state.", "The crystal's relaxation moved far from the starting structure."]}, "run_times": {"this_property": ["Our DFT code, r²SCAN single point (20 atoms, 30 k-points): 12 s on 4 vCPUs (Intel Xeon).", "Our DFT code, r²SCAN single point (20 atoms, 144 k-points): 11 s on 16 vCPUs (Intel Xeon).", "Our DFT code, r²SCAN single point with band energies, 2 runs (20 atoms, 30 k-points): 17 s (bands at 45 k-points) and 68 s (bands at 79 k-points) on 16 vCPUs (Intel Xeon).", "Our DFT code, r²SCAN single point with band energies, 2 runs (20 atoms): 22 s (30 k-points, bands at 15 k-points) and 26 s (72 k-points, bands at 4 k-points) on 4 vCPUs (Intel Xeon).", "Our DFT code, HSE06 single point with band energies (20 atoms, 30 k-points, bands at 4 k-points): 14 min on 16 vCPUs (Intel Xeon).", "Our DFT code, r²SCAN DFPT Γ-point phonons, permittivity and Born charges with their ground state (20 atoms, 30 k-points, 144-point k-mesh for the field's response in a reduced basis): 16 min on 16 vCPUs (Intel Xeon).", "pydefect, finite-size charge corrections, 20 runs: 3 to 5 s each on 4 vCPUs, summing to 74 s.", "Its runs, timed or not, include those on the perfect crystal, and any on an element, but not those behind its hull of competing phases."]}}